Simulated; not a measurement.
{"material": "amorphous Sn₅₆Zn₂₅In₁₉ oxide", "family": "amorphous oxide semiconductors", "design": {"base": "Sn", "second": "Zn", "second_percent": 25, "third": "In", "third_percent": 19, "fourth": null, "fourth_percent": 0}, "nominal_atomic_percent": {"In": 7.16, "O": 62.34, "Sn": 21.09, "Zn": 9.42}, "method": "One cell of this glass, which learned potentials quenched from the melt and DFT then relaxed. One cell's values scatter about the glass's. Springs kept the hot anions from pairing. So fast a quench leaves more disorder than a real glass has, and the composition may really crystallise or unmix. VASP then calculated the cells in r²SCAN+rVV10 at one k-point, without spin. A cell counts as relaxed if no force is over 0.15 eV/Å. A learned potential proposes how the ions follow a strain or a field, and directions in which it slides are pinned. That can leave one cell's modulus a fifth too high. The moduli are Voigt's averages, an upper bound. Neighbours are counted within 1.32 times the cation's usual distance to its three nearest anions, and their means are over the cations. The mean bond length averages each kind of bond's median. The formation energy is from the elements' crystals and molecules, whose runs had their own cutoff and k-meshes, with no correction. The electrons' responses are plain r²SCAN's. The spectrum is of independent electrons on a finer mesh, with the empty bands raised by HSE06's shift. Tauc's line is fitted where α is 30,000 to 200,000 per cm, and no gap is given where it ends well below the cells' lowest transitions. The index is at 633 nm, from ε∞ in a finite field, with that spectrum's dispersion.", "check_against_measurements": {"summary": "Against measurements on dense films and bulk glasses of oxides and oxynitrides, this method's mean error, and its root-mean-square error in a change, were: density 1% low and 5% (45 cases); Young's modulus 18% low and 21% (29 cases); index 1% high and 3% (34 cases); dielectric constant κ 3% low and 37% (76 cases); Tauc gap 13% low and 23% (31 cases, and 1 with no value). Over amorphous materials of all sorts, they were 1% high and 2% for 50 bond lengths, and 1% high and 13% for 53 coordination numbers. No formation energy or thermal conductivity was compared.", "properties": {"density": {"bar": "met", "least_change_taken_as_resolved": "12%"}, "Young's modulus": {"bar": "missed, with an error in a change of 21% (23% among films), against a bar of 11% and 64% for predicting no change", "least_change_taken_as_resolved": "26%"}, "refractive index": {"bar": "missed, with an error in a change of 4.1% among films, against a bar of 3.5% and 19% for predicting no change", "least_change_taken_as_resolved": "7%"}, "dielectric constant κ": {"bar": "missed, with an error in a change of 37% (45% among films), against a bar of 15% and 90% for predicting no change", "least_change_taken_as_resolved": "57%"}, "mean bond length": {"bar": "missed, with an error in a change of 2.7% among films, against a bar of 2% and 22% for predicting no change", "least_change_taken_as_resolved": "4%"}, "mean coordination number": {"bar": "missed, with an error in a change of 13% (15% among films), against a bar of 10% and 69% for predicting no change", "least_change_taken_as_resolved": "17%"}}}, "atoms_in_the_cell": {"In": 8, "O": 63, "Sn": 21, "Zn": 9}, "density_g_per_cm3": 6.569, "youngs_modulus_gpa": 114.692, "mean_coordination": 5.553, "mean_bond_length_angstrom": 2.078, "formation_energy_ev_per_atom": -1.731, "bulk_modulus_gpa": 105.903, "shear_modulus_gpa": 43.461, "failures": [], "structure_from_the_learned_potential": {"cubic_cell_side_angstrom": 10.839, "positions_angstrom": {"In": [[3.674, 10.765, 1.741], [8.305, 2.885, 4.55], [4.764, 5.571, 2.72], [10.63, 0.994, 1.101], [0.28, 7.827, 4.874], [10.822, 9.834, 7.593], [7.313, 7.571, 3.014], [8.209, 4.386, 7.658]], "O": [[6.471, 6.61, 4.9], [8.772, 6.174, 2.414], [1.847, 3.524, 2.547], [2.676, 5.583, 8.74], [0.143, 9.905, 0.273], [7.032, 0.363, 9.176], [6.865, 3.277, 0.335], [4.338, 1.629, 2.884], [3.331, 8.506, 8.983], [6.894, 1.055, 3.546], [1.051, 3.013, 8.246], [1.593, 0.424, 2.167], [0.854, 2.269, 10.701], [0.706, 8.141, 9.072], [3.625, 1.743, 7.748], [6.149, 3.506, 8.678], [7.03, 3.529, 6.132], [9.528, 6.587, 5.4], [0.876, 6.256, 3.484], [4.667, 9.817, 3.496], [0.571, 0.416, 6.002], [4.29, 4.392, 7.042], [4.656, 2.327, 5.238], [8.599, 0.913, 0.54], [4.036, 10.098, 6.101], [9.964, 1.062, 3.166], [7.576, 6.346, 7.681], [3.343, 6.106, 1.099], [7.441, 9.008, 4.554], [8.136, 6.127, 10.407], [10.326, 5.56, 8.82], [6.043, 8.71, 10.613], [8.135, 9.367, 1.946], [6.279, 6.391, 1.664], [8.638, 0.849, 5.517], [8.682, 8.624, 9.724], [9.015, 9.083, 6.759], [1.343, 8.615, 6.519], [10.8, 7.202, 1.026], [1.584, 3.435, 5.434], [10.202, 9.368, 3.69], [9.577, 0.573, 8.11], [6.576, 8.761, 7.603], [3.838, 7.264, 3.454], [7.135, 3.7, 2.915], [3.44, 3.365, 10.051], [5.313, 6.408, 9.621], [3.886, 7.379, 6.449], [4.62, 3.816, 1.588], [1.838, 9.015, 3.923], [1.594, 10.82, 8.548], [2.971, 8.798, 0.949], [6.158, 0.689, 6.54], [5.76, 0.485, 0.986], [10.005, 4.038, 3.642], [3.081, 0.379, 10.594], [1.293, 5.936, 6.372], [9.065, 3.092, 8.982], [3.979, 4.682, 4.341], [2.616, 0.986, 4.596], [9.697, 3.616, 6.265], [9.542, 4.067, 0.821], [1.002, 4.957, 0.35]], "Sn": [[7.839, 10.716, 7.349], [10.606, 5.285, 2.082], [2.746, 4.172, 0.922], [7.808, 7.583, 6.086], [7.686, 4.903, 1.2], [0.094, 4.827, 5.206], [0.878, 0.118, 3.993], [3.592, 8.614, 4.807], [5.433, 2.585, 7.026], [1.92, 9.559, 10.187], [2.163, 7.222, 7.742], [3.029, 2.93, 4.074], [4.538, 4.734, 9.014], [7.296, 10.253, 0.17], [10.697, 3.858, 9.852], [5.175, 0.524, 4.636], [8.491, 10.589, 3.795], [10.009, 7.107, 10.022], [6.015, 2.293, 1.898], [7.013, 7.482, 9.319], [2.344, 1.756, 9.32]], "Zn": [[10.107, 8.875, 1.698], [2.268, 7.392, 2.254], [4.293, 7.606, 0.01], [7.769, 2.073, 9.934], [10.466, 1.958, 7.02], [4.884, 5.732, 5.7], [4.676, 9.061, 7.666], [2.545, 0.6, 6.546], [2.225, 4.228, 7.137]]}}, "structure_relaxed_by_dft": {"cubic_cell_side_angstrom": 10.818, "positions_angstrom": {"In": [[3.673, 10.738, 1.738], [8.287, 2.876, 4.536], [4.763, 5.558, 2.721], [10.606, 1.005, 1.095], [0.276, 7.816, 4.88], [10.799, 9.805, 7.59], [7.295, 7.566, 2.993], [8.188, 4.379, 7.644]], "O": [[6.453, 6.595, 4.877], [8.756, 6.159, 2.421], [1.831, 3.537, 2.54], [2.673, 5.566, 8.739], [0.144, 9.892, 0.256], [7.009, 0.36, 9.153], [6.837, 3.278, 0.328], [4.322, 1.626, 2.873], [3.33, 8.496, 8.968], [6.883, 1.058, 3.532], [1.047, 3.006, 8.226], [1.585, 0.424, 2.157], [0.867, 2.276, 10.688], [0.711, 8.116, 9.059], [3.622, 1.736, 7.729], [6.155, 3.492, 8.665], [7.015, 3.515, 6.113], [9.505, 6.564, 5.402], [0.87, 6.243, 3.492], [4.682, 9.788, 3.484], [0.553, 0.405, 5.991], [4.289, 4.378, 7.034], [4.65, 2.327, 5.223], [8.579, 0.924, 0.544], [4.033, 10.082, 6.085], [9.939, 1.069, 3.164], [7.546, 6.331, 7.66], [3.336, 6.096, 1.091], [7.411, 9.0, 4.553], [8.126, 6.123, 10.39], [10.298, 5.556, 8.797], [6.032, 8.692, 10.593], [8.118, 9.353, 1.94], [6.264, 6.385, 1.638], [8.618, 0.839, 5.516], [8.666, 8.624, 9.704], [9.012, 9.045, 6.74], [1.353, 8.603, 6.511], [10.783, 7.19, 1.037], [1.57, 3.426, 5.418], [10.174, 9.346, 3.689], [9.554, 0.562, 8.111], [6.574, 8.746, 7.582], [3.838, 7.255, 3.432], [7.11, 3.7, 2.911], [3.441, 3.348, 10.03], [5.306, 6.398, 9.592], [3.893, 7.368, 6.446], [4.601, 3.803, 1.584], [1.837, 9.001, 3.917], [1.597, 10.802, 8.526], [2.962, 8.782, 0.955], [6.155, 0.682, 6.526], [5.752, 0.478, 0.982], [9.986, 4.017, 3.634], [3.081, 0.385, 10.576], [1.29, 5.927, 6.371], [9.047, 3.079, 8.962], [3.949, 4.677, 4.335], [2.608, 0.981, 4.587], [9.673, 3.615, 6.258], [9.521, 4.048, 0.818], [0.994, 4.96, 0.339]], "Sn": [[7.829, 10.681, 7.334], [10.592, 5.257, 2.084], [2.735, 4.17, 0.91], [7.787, 7.561, 6.069], [7.672, 4.892, 1.198], [0.088, 4.821, 5.2], [0.875, 0.117, 3.983], [3.593, 8.593, 4.795], [5.427, 2.57, 7.013], [1.93, 9.54, 10.166], [2.172, 7.206, 7.734], [3.014, 2.924, 4.066], [4.536, 4.718, 9.004], [7.29, 10.234, 0.162], [10.675, 3.85, 9.821], [5.168, 0.521, 4.629], [8.467, 10.571, 3.787], [9.995, 7.102, 10.008], [5.998, 2.289, 1.889], [7.002, 7.467, 9.299], [2.341, 1.751, 9.298]], "Zn": [[10.102, 8.873, 1.701], [2.244, 7.387, 2.248], [4.31, 7.589, 0.044], [7.726, 2.077, 9.9], [10.429, 1.947, 6.998], [4.876, 5.715, 5.694], [4.672, 9.047, 7.651], [2.523, 0.589, 6.537], [2.227, 4.215, 7.121]]}}, "run_times": ["melt and quench on the learned potential PET-MAD-S 1.6 (with VASP's single points, to correct its pressure), 6 runs (96 to 101 atoms): 3,390 to 4,391 s each on 16 vCPUs (AMD EPYC, Intel Xeon).", "r²SCAN+rVV10 relaxation in VASP, 6 runs (96 to 101 atoms): 893 to 9,350 s each on 16 vCPUs (AMD EPYC).", "r²SCAN response to a field in VASP, 4 runs (98 to 101 atoms): 2,173 to 4,865 s each on 16 vCPUs (AMD EPYC, Intel Xeon).", "r²SCAN+rVV10 force constants in VASP, 4 runs (98 to 101 atoms): 1,534 to 2,107 s each on 16 vCPUs (AMD EPYC, Intel Xeon).", "r²SCAN+rVV10 elastic constants in VASP, 6 runs (96 to 101 atoms): 2,666 to 4,284 s each on 16 vCPUs (AMD EPYC, Intel Xeon).", "HSE06 levels in VASP, 4 runs (98 to 101 atoms): 324 to 699 s each on 16 vCPUs (AMD EPYC).", "r²SCAN optical spectrum in VASP, 4 runs (98 to 101 atoms): 1,491 to 2,062 s each on 16 vCPUs (AMD EPYC, Intel Xeon)."]}